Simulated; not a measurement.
{"formula": "MgMoO4", "space_group": "P2/c", "property": "the electronic and static permittivities, Born charges and optical vibrations at Γ", "method": {"name": "the dielectric response, starting from the crystal as relaxed in PBE+U (U = 4.38 eV on Mo)", "program": "our DFT code", "run_in": "PBE+U", "as_run": ["Our DFT code calculated the response to a field and the vibrations at Γ by perturbation theory in PBE+U, for the relaxed crystal."], "by_quantity": ["birefringence: PBE+U, of the electrons alone, at long wavelengths; in size", "refractive index: PBE+U, of the electrons alone, at long wavelengths"], "in_general": "Perturbation theory gives the electronic permittivity and, except in most magnets, the Born charges. Where it can't take the ground state's functional, another stands in. Harmonic vibrations give the ions' part. Against measurements, r²SCAN's electronic permittivity was typically 5% off (HSE06's 2%), at worst 31% high or 66% low, and the top frequency 3%. Across 120 crystals, r²SCAN's static permittivity was typically 4% off below 20, and 21% above. Our DFT code gives the electrons' response and force constants. A repeat uses VASP. Our own scripts take slopes where runs give only forces or Berry phases, impose symmetry and sum rules, find the modes, and apply Gonze and Lee's formulas.", "caveats": ["This is the dense wolframite form. The usual form is in C2/m, and is calculated apart."]}, "notes": ["Our DFT code calculated the response to a field and the vibrations at Γ by perturbation theory in PBE+U, for the relaxed crystal."], "structure": {"cell": {"a": 4.741, "b": 5.765, "c": 4.935, "beta": 90.22}, "sites": [["Mg", "2e", 0, 0.1782, 0.25], ["Mo", "2f", 0.5, 0.6875, 0.25], ["O", "4g", 0.244, 0.1239, 0.5989], ["O", "4g", 0.2853, 0.3928, 0.0592]], "relaxed_in": "PBE+U (U = 4.38 eV on Mo)", "starting_structure": "a calculated one from the Materials Cloud three-dimensional crystals database, as copied in the data set Massive Atomic Diversity"}, "values": {"electronic_permittivity": 4.73, "static_permittivity": 16.1, "refractive_index": 2.175, "birefringence": 0.278, "lowest_optical_vibration_at_Γ_in_cm⁻¹": 100, "highest_vibration_at_Γ_without_the_longitudinal_shift_in_cm⁻¹": 867, "highest_vibration_at_Γ_with_the_longitudinal_shift_in_cm⁻¹": 885}, "notes_on_the_results": {"notes": ["Electronic permittivity ε∞, with the ions held: 4.48 along b, and from 4.24 to 5.47 in the plane of a and c, with a mean of 4.73. Well below the gap and above the vibrations, the mean gives a refractive index of 2.175, and the birefringence is 0.278.", "Born charges in e, as means over directions: Mg +2.74 (principal values +2.43, +2.51 and +3.27), Mo +5.55 (principal values +4.20, +5.20 and +7.24), O1 −1.99 (principal values −3.76, −1.24 and −0.97), O2 −2.15 (principal values −3.75, −1.78 and −0.92).", "Static permittivity, with the ions free and the cell held: 12.6 along b, and from 13.8 to 22.0 in the plane of a and c, with a mean of 16.1. Of the 11.4 that the ions add to the mean, 3.33 comes from the vibration at 233 cm⁻¹ (kinetic energy 80% O and 16% Mo), 1.29 from that at 555 cm⁻¹ (82% O and 18% Mo) and 1.27 from that at 171 cm⁻¹ (73% O and 22% Mg). The polar vibrations' mean frequency, weighted by what each adds and taken over inverse squares, is 264 cm⁻¹.", "Optical vibrations at Γ, without the longitudinal shift, run from 100 to 867 cm⁻¹, and number 33. The lowest one's kinetic energy is 77% Mo and 17% O, and the highest one's 92% O. With the field that a long polar wave brings, the highest frequency in any direction is 885 cm⁻¹, and that vibration's kinetic energy is 79% O and 19% Mo."]}, "run_times": {"this_calculation": ["Our DFT code, PBE+U DFPT Γ-point phonons, permittivity and Born charges with their ground state (12 atoms, 108 k-points): 56 s on 16 vCPUs (AMD EPYC)."]}}